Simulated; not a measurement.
{"formula": "Na2B12H12", "space_group": "P2_1/c", "property": "infrared spectrum", "method": {"name": "r²SCAN, from the harmonic vibrations at Γ and the Born charges", "program": "dft", "known_error": "In our tests of r²SCAN on 200 measured infrared and Raman lines of 41 crystals, half of the frequencies were within 1.6% and nine in ten within 7%, soft ones worst, but no intensity was compared with a measurement."}, "notes": ["By symmetry, the optical modes are 39Ag + 39Bg, seen in Raman spectra alone; and 38Au + 37Bu, seen in infrared spectra alone.", "Only a few kinds of bond are examined in naming a mode's motion, so it may also stretch others.", "The lines are at their harmonic, transverse frequencies. Stability away from Γ wasn't calculated. Intensities are areas, averaged over directions and for a mole of the formula as it's written. A relative one has the largest as 100, and is null where symmetry forbids the line. Brackets give the direction of the field that is absorbed. Only the main shares of the kinetic energy are given.", "Harmonic stretches of bonds to H lie several per cent above the real ones.", "The remaining notes are on the crystal's structure and ground state.", "The gap in r²SCAN is typically 20 to 30% too narrow, by our tests."], "caution": "Some of these results are doubtful; see the notes after them.", "values": {"infrared_active_lines": 75, "strongest_line_cm-1": 2578, "its_intensity_km_per_mol": 874, "total_intensity_km_per_mol": 4310, "highest_polar_longitudinal_frequency_cm-1": 2593, "lines": [{"frequency_cm-1": 35, "symmetry": "Ag", "relative_intensity": null, "raman_active": true, "kinetic_energy": "Na 73%, B 21%"}, {"frequency_cm-1": 56, "symmetry": "Au (∥ b)", "relative_intensity": 0, "raman_active": false, "kinetic_energy": "B 70%, Na 23%", "motion": "shifts B₁₂H₁₂ groups"}, {"frequency_cm-1": 70, "symmetry": "Au (∥ b)", "relative_intensity": 0, "raman_active": false, "kinetic_energy": "B 79%", "motion": "shifts B₁₂H₁₂ groups"}, {"frequency_cm-1": 80, "symmetry": "Ag", "relative_intensity": null, "raman_active": true, "kinetic_energy": "B 78%, H 20%", "motion": "turns B₁₂H₁₂ groups"}, {"frequency_cm-1": 88, "symmetry": "Bg", "relative_intensity": null, "raman_active": true, "kinetic_energy": "Na 89%"}, {"frequency_cm-1": 92, "symmetry": "Bu (⊥ b)", "relative_intensity": 10, "raman_active": false, "kinetic_energy": "Na 78%, B 20%"}, {"frequency_cm-1": 102, "symmetry": "Au (∥ b)", "relative_intensity": 0, "raman_active": false, "kinetic_energy": "Na 89%"}, {"frequency_cm-1": 106, "symmetry": "Ag", "relative_intensity": null, "raman_active": true, "kinetic_energy": "Na 73%, B 21%"}, {"frequency_cm-1": 109, "symmetry": "Bu (⊥ b)", "relative_intensity": 0, "raman_active": false, "kinetic_energy": "B 86%", "motion": "shifts B₁₂H₁₂ groups"}, {"frequency_cm-1": 119, "symmetry": "Bg", "relative_intensity": null, "raman_active": true, "kinetic_energy": "B 70%, H 17%", "motion": "turns B₁₂H₁₂ groups"}, {"frequency_cm-1": 122, "symmetry": "Bg", "relative_intensity": null, "raman_active": true, "kinetic_energy": "Na 57%, B 35%"}, {"frequency_cm-1": 134, "symmetry": "Bg", "relative_intensity": null, "raman_active": true, "kinetic_energy": "B 65%, Na 19%, H 16%", "motion": "turns B₁₂H₁₂ groups"}, {"frequency_cm-1": 139, "symmetry": "Ag", "relative_intensity": null, "raman_active": true, "kinetic_energy": "Na 47%, B 43%"}, {"frequency_cm-1": 145, "symmetry": "Bu (⊥ b)", "relative_intensity": 5, "raman_active": false, "kinetic_energy": "Na 91%"}, {"frequency_cm-1": 150, "symmetry": "Ag", "relative_intensity": null, "raman_active": true, "kinetic_energy": "Na 58%, B 34%"}, {"frequency_cm-1": 158, "symmetry": "Bg", "relative_intensity": null, "raman_active": true, "kinetic_energy": "Na 52%, B 39%"}, {"frequency_cm-1": 160, "symmetry": "Au (∥ b)", "relative_intensity": 17, "raman_active": false, "kinetic_energy": "Na 78%, B 20%"}, {"frequency_cm-1": 161, "symmetry": "Bu (⊥ b)", "relative_intensity": 20, "raman_active": false, "kinetic_energy": "Na 74%, B 24%"}, {"frequency_cm-1": 167, "symmetry": "Au (∥ b)", "relative_intensity": 1, "raman_active": false, "kinetic_energy": "Na 69%, B 28%"}, {"frequency_cm-1": 180, "symmetry": "Ag", "relative_intensity": null, "raman_active": true, "kinetic_energy": "Na 46%, B 44%"}, {"frequency_cm-1": 186, "symmetry": "Bg", "relative_intensity": null, "raman_active": true, "kinetic_energy": "Na 70%, B 24%"}, {"frequency_cm-1": 546, "symmetry": "Au (∥ b)", "relative_intensity": 0, "raman_active": false, "kinetic_energy": "B 85%", "motion": "stretches B–B antisymmetrically"}, {"frequency_cm-1": 546, "symmetry": "Bu (⊥ b)", "relative_intensity": 0, "raman_active": false, "kinetic_energy": "B 85%", "motion": "stretches B–B antisymmetrically"}, {"frequency_cm-1": 548, "symmetry": "Au (∥ b)", "relative_intensity": 0, "raman_active": false, "kinetic_energy": "B 85%", "motion": "stretches B–B antisymmetrically"}, {"frequency_cm-1": 550, "symmetry": "Bu (⊥ b)", "relative_intensity": 0, "raman_active": false, "kinetic_energy": "B 85%", "motion": "stretches B–B antisymmetrically"}, {"frequency_cm-1": 552, "symmetry": "Au (∥ b)", "relative_intensity": 0, "raman_active": false, "kinetic_energy": "B 86%", "motion": "stretches B–B antisymmetrically"}, {"frequency_cm-1": 552, "symmetry": "Bu (⊥ b)", "relative_intensity": 0, "raman_active": false, "kinetic_energy": "B 86%", "motion": "stretches B–B antisymmetrically"}, {"frequency_cm-1": 559, "symmetry": "Au (∥ b)", "relative_intensity": 0, "raman_active": false, "kinetic_energy": "B 87%", "motion": "stretches B–B antisymmetrically"}, {"frequency_cm-1": 559, "symmetry": "Bu (⊥ b)", "relative_intensity": 0, "raman_active": false, "kinetic_energy": "B 87%", "motion": "stretches B–B antisymmetrically"}, {"frequency_cm-1": 563, "symmetry": "Bu (⊥ b)", "relative_intensity": 0, "raman_active": false, "kinetic_energy": "B 89%", "motion": "stretches B–B antisymmetrically"}, {"frequency_cm-1": 563, "symmetry": "Au (∥ b)", "relative_intensity": 0, "raman_active": false, "kinetic_energy": "B 89%", "motion": "stretches B–B antisymmetrically"}, {"frequency_cm-1": 588, "symmetry": "Bg", "relative_intensity": null, "raman_active": true, "kinetic_energy": "B 88%", "motion": "stretches B–B antisymmetrically"}, {"frequency_cm-1": 590, "symmetry": "Ag", "relative_intensity": null, "raman_active": true, "kinetic_energy": "B 90%", "motion": "stretches B–B antisymmetrically"}, {"frequency_cm-1": 591, "symmetry": "Bg", "relative_intensity": null, "raman_active": true, "kinetic_energy": "B 89%", "motion": "stretches B–B antisymmetrically"}, {"frequency_cm-1": 591, "symmetry": "Ag", "relative_intensity": null, "raman_active": true, "kinetic_energy": "B 89%", "motion": "stretches B–B antisymmetrically"}, {"frequency_cm-1": 594, "symmetry": "Ag", "relative_intensity": null, "raman_active": true, "kinetic_energy": "B 90%", "motion": "stretches B–B antisymmetrically"}, {"frequency_cm-1": 595, "symmetry": "Bg", "relative_intensity": null, "raman_active": true, "kinetic_energy": "B 90%", "motion": "stretches B–B antisymmetrically"}, {"frequency_cm-1": 601, "symmetry": "Ag", "relative_intensity": null, "raman_active": true, "kinetic_energy": "B 90%", "motion": "stretches B–B antisymmetrically"}, {"frequency_cm-1": 601, "symmetry": "Bg", "relative_intensity": null, "raman_active": true, "kinetic_energy": "B 90%", "motion": "stretches B–B antisymmetrically"}, {"frequency_cm-1": 603, "symmetry": "Ag", "relative_intensity": null, "raman_active": true, "kinetic_energy": "B 90%", "motion": "stretches B–B antisymmetrically"}, {"frequency_cm-1": 604, "symmetry": "Bg", "relative_intensity": null, "raman_active": true, "kinetic_energy": "B 90%", "motion": "stretches B–B antisymmetrically"}, {"frequency_cm-1": 681, "symmetry": "Bg", "relative_intensity": null, "raman_active": true, "kinetic_energy": "B 67%, H 33%", "motion": "stretches B–B antisymmetrically"}, {"frequency_cm-1": 684, "symmetry": "Ag", "relative_intensity": null, "raman_active": true, "kinetic_energy": "B 68%, H 32%", "motion": "stretches B–B antisymmetrically"}, {"frequency_cm-1": 692, "symmetry": "Bg", "relative_intensity": null, "raman_active": true, "kinetic_energy": "B 71%, H 29%", "motion": "stretches B–B antisymmetrically"}, {"frequency_cm-1": 693, "symmetry": "Ag", "relative_intensity": null, "raman_active": true, "kinetic_energy": "B 73%, H 27%", "motion": "stretches B–B antisymmetrically"}, {"frequency_cm-1": 694, "symmetry": "Ag", "relative_intensity": null, "raman_active": true, "kinetic_energy": "B 71%, H 29%", "motion": "stretches B–B antisymmetrically"}, {"frequency_cm-1": 697, "symmetry": "Bg", "relative_intensity": null, "raman_active": true, "kinetic_energy": "B 74%, H 26%", "motion": "stretches B–B antisymmetrically"}, {"frequency_cm-1": 701, "symmetry": "Bg", "relative_intensity": null, "raman_active": true, "kinetic_energy": "B 76%, H 24%", "motion": "stretches B–B antisymmetrically"}, {"frequency_cm-1": 702, "symmetry": "Ag", "relative_intensity": null, "raman_active": true, "kinetic_energy": "B 76%, H 24%", "motion": "stretches B–B antisymmetrically"}, {"frequency_cm-1": 717, "symmetry": "Bu (⊥ b)", "relative_intensity": 2, "raman_active": false, "kinetic_energy": "B 52%, H 48%"}, {"frequency_cm-1": 721, "symmetry": "Au (∥ b)", "relative_intensity": 0, "raman_active": false, "kinetic_energy": "B 53%, H 47%"}, {"frequency_cm-1": 726, "symmetry": "Au (∥ b)", "relative_intensity": 1, "raman_active": false, "kinetic_energy": "B 53%, H 47%", "motion": "stretches B–B"}, {"frequency_cm-1": 730, "symmetry": "Bu (⊥ b)", "relative_intensity": 0, "raman_active": false, "kinetic_energy": "B 54%, H 46%", "motion": "stretches B–B"}, {"frequency_cm-1": 744, "symmetry": "Au (∥ b)", "relative_intensity": 0, "raman_active": false, "kinetic_energy": "B 56%, H 44%", "motion": "stretches B–B"}, {"frequency_cm-1": 746, "symmetry": "Bu (⊥ b)", "relative_intensity": 1, "raman_active": false, "kinetic_energy": "B 56%, H 44%", "motion": "stretches B–B"}, {"frequency_cm-1": 760, "symmetry": "Bu (⊥ b)", "relative_intensity": 0, "raman_active": false, "kinetic_energy": "H 54%, B 46%"}, {"frequency_cm-1": 761, "symmetry": "Bg", "relative_intensity": null, "raman_active": true, "kinetic_energy": "B 78%, H 22%", "motion": "stretches B–B symmetrically"}, {"frequency_cm-1": 763, "symmetry": "Au (∥ b)", "relative_intensity": 0, "raman_active": false, "kinetic_energy": "B 53%, H 47%"}, {"frequency_cm-1": 766, "symmetry": "Ag", "relative_intensity": null, "raman_active": true, "kinetic_energy": "B 86%", "motion": "stretches B–B symmetrically"}, {"frequency_cm-1": 767, "symmetry": "Bu (⊥ b)", "relative_intensity": 0, "raman_active": false, "kinetic_energy": "B 79%, H 21%", "motion": "stretches B–B antisymmetrically"}, {"frequency_cm-1": 769, "symmetry": "Bg", "relative_intensity": null, "raman_active": true, "kinetic_energy": "H 58%, B 42%", "motion": "bends B₁₂H₁₂ groups"}, {"frequency_cm-1": 769, "symmetry": "Au (∥ b)", "relative_intensity": 0, "raman_active": false, "kinetic_energy": "B 85%", "motion": "stretches B–B antisymmetrically"}, {"frequency_cm-1": 773, "symmetry": "Au (∥ b)", "relative_intensity": 0, "raman_active": false, "kinetic_energy": "B 74%, H 26%", "motion": "stretches B–B antisymmetrically"}, {"frequency_cm-1": 773, "symmetry": "Bu (⊥ b)", "relative_intensity": 0, "raman_active": false, "kinetic_energy": "B 84%, H 16%", "motion": "stretches B–B"}, {"frequency_cm-1": 775, "symmetry": "Bu (⊥ b)", "relative_intensity": 0, "raman_active": false, "kinetic_energy": "B 84%, H 16%", "motion": "stretches B–B"}, {"frequency_cm-1": 775, "symmetry": "Ag", "relative_intensity": null, "raman_active": true, "kinetic_energy": "H 65%, B 35%", "motion": "bends B₁₂H₁₂ groups"}, {"frequency_cm-1": 776, "symmetry": "Bg", "relative_intensity": null, "raman_active": true, "kinetic_energy": "H 64%, B 36%", "motion": "bends B₁₂H₁₂ groups"}, {"frequency_cm-1": 778, "symmetry": "Au (∥ b)", "relative_intensity": 0, "raman_active": false, "kinetic_energy": "B 81%, H 19%", "motion": "stretches B–B"}, {"frequency_cm-1": 779, "symmetry": "Ag", "relative_intensity": null, "raman_active": true, "kinetic_energy": "H 65%, B 35%", "motion": "bends B₁₂H₁₂ groups"}, {"frequency_cm-1": 781, "symmetry": "Au (∥ b)", "relative_intensity": 0, "raman_active": false, "kinetic_energy": "B 58%, H 42%", "motion": "stretches B–B antisymmetrically"}, {"frequency_cm-1": 784, "symmetry": "Bu (⊥ b)", "relative_intensity": 0, "raman_active": false, "kinetic_energy": "B 65%, H 35%", "motion": "stretches B–B antisymmetrically"}, {"frequency_cm-1": 784, "symmetry": "Au (∥ b)", "relative_intensity": 0, "raman_active": false, "kinetic_energy": "B 67%, H 33%", "motion": "stretches B–B antisymmetrically"}, {"frequency_cm-1": 785, "symmetry": "Bu (⊥ b)", "relative_intensity": 0, "raman_active": false, "kinetic_energy": "B 59%, H 41%", "motion": "stretches B–B antisymmetrically"}, {"frequency_cm-1": 796, "symmetry": "Bg", "relative_intensity": null, "raman_active": true, "kinetic_energy": "H 55%, B 45%"}, {"frequency_cm-1": 797, "symmetry": "Ag", "relative_intensity": null, "raman_active": true, "kinetic_energy": "H 56%, B 44%", "motion": "bends B₁₂H₁₂ groups"}, {"frequency_cm-1": 800, "symmetry": "Bu (⊥ b)", "relative_intensity": 0, "raman_active": false, "kinetic_energy": "B 71%, H 28%", "motion": "stretches B–B antisymmetrically"}, {"frequency_cm-1": 801, "symmetry": "Au (∥ b)", "relative_intensity": 0, "raman_active": false, "kinetic_energy": "B 72%, H 28%", "motion": "stretches B–B antisymmetrically"}, {"frequency_cm-1": 806, "symmetry": "Ag", "relative_intensity": null, "raman_active": true, "kinetic_energy": "B 50%, H 49%"}, {"frequency_cm-1": 810, "symmetry": "Bg", "relative_intensity": null, "raman_active": true, "kinetic_energy": "B 51%, H 49%"}, {"frequency_cm-1": 820, "symmetry": "Bg", "relative_intensity": null, "raman_active": true, "kinetic_energy": "B 51%, H 49%"}, {"frequency_cm-1": 820, "symmetry": "Ag", "relative_intensity": null, "raman_active": true, "kinetic_energy": "B 51%, H 49%"}, {"frequency_cm-1": 879, "symmetry": "Bu (⊥ b)", "relative_intensity": 0, "raman_active": false, "kinetic_energy": "B 61%, H 39%", "motion": "stretches B–B antisymmetrically"}, {"frequency_cm-1": 881, "symmetry": "Au (∥ b)", "relative_intensity": 0, "raman_active": false, "kinetic_energy": "B 58%, H 42%", "motion": "stretches B–B antisymmetrically"}, {"frequency_cm-1": 892, "symmetry": "Au (∥ b)", "relative_intensity": 0, "raman_active": false, "kinetic_energy": "B 52%, H 48%"}, {"frequency_cm-1": 893, "symmetry": "Bu (⊥ b)", "relative_intensity": 0, "raman_active": false, "kinetic_energy": "B 52%, H 48%"}, {"frequency_cm-1": 897, "symmetry": "Au (∥ b)", "relative_intensity": 0, "raman_active": false, "kinetic_energy": "B 51%, H 49%"}, {"frequency_cm-1": 897, "symmetry": "Bu (⊥ b)", "relative_intensity": 0, "raman_active": false, "kinetic_energy": "H 51%, B 49%"}, {"frequency_cm-1": 922, "symmetry": "Au (∥ b)", "relative_intensity": 0, "raman_active": false, "kinetic_energy": "H 66%, B 34%", "motion": "bends B₁₂H₁₂ groups"}, {"frequency_cm-1": 922, "symmetry": "Bu (⊥ b)", "relative_intensity": 0, "raman_active": false, "kinetic_energy": "H 66%, B 34%", "motion": "bends B₁₂H₁₂ groups"}, {"frequency_cm-1": 935, "symmetry": "Bg", "relative_intensity": null, "raman_active": true, "kinetic_energy": "H 61%, B 39%", "motion": "bends B₁₂H₁₂ groups"}, {"frequency_cm-1": 936, "symmetry": "Ag", "relative_intensity": null, "raman_active": true, "kinetic_energy": "H 59%, B 41%", "motion": "bends B₁₂H₁₂ groups"}, {"frequency_cm-1": 940, "symmetry": "Ag", "relative_intensity": null, "raman_active": true, "kinetic_energy": "H 57%, B 43%", "motion": "bends B₁₂H₁₂ groups"}, {"frequency_cm-1": 942, "symmetry": "Ag", "relative_intensity": null, "raman_active": true, "kinetic_energy": "H 63%, B 37%", "motion": "bends B₁₂H₁₂ groups"}, {"frequency_cm-1": 944, "symmetry": "Bg", "relative_intensity": null, "raman_active": true, "kinetic_energy": "H 57%, B 43%", "motion": "bends B₁₂H₁₂ groups"}, {"frequency_cm-1": 947, "symmetry": "Bg", "relative_intensity": null, "raman_active": true, "kinetic_energy": "H 62%, B 38%", "motion": "bends B₁₂H₁₂ groups"}, {"frequency_cm-1": 951, "symmetry": "Au (∥ b)", "relative_intensity": 0, "raman_active": false, "kinetic_energy": "H 83%, B 17%", "motion": "bends B₁₂H₁₂ groups"}, {"frequency_cm-1": 953, "symmetry": "Bu (⊥ b)", "relative_intensity": 0, "raman_active": false, "kinetic_energy": "H 84%, B 16%", "motion": "bends B₁₂H₁₂ groups"}, {"frequency_cm-1": 955, "symmetry": "Bg", "relative_intensity": null, "raman_active": true, "kinetic_energy": "B 57%, H 43%", "motion": "stretches B–B"}, {"frequency_cm-1": 957, "symmetry": "Ag", "relative_intensity": null, "raman_active": true, "kinetic_energy": "B 57%, H 43%", "motion": "stretches B–B"}, {"frequency_cm-1": 959, "symmetry": "Au (∥ b)", "relative_intensity": 0, "raman_active": false, "kinetic_energy": "H 84%, B 16%", "motion": "bends B₁₂H₁₂ groups"}, {"frequency_cm-1": 963, "symmetry": "Ag", "relative_intensity": null, "raman_active": true, "kinetic_energy": "B 61%, H 39%", "motion": "stretches B–B"}, {"frequency_cm-1": 963, "symmetry": "Bu (⊥ b)", "relative_intensity": 0, "raman_active": false, "kinetic_energy": "H 84%, B 16%", "motion": "bends B₁₂H₁₂ groups"}, {"frequency_cm-1": 964, "symmetry": "Bg", "relative_intensity": null, "raman_active": true, "kinetic_energy": "B 63%, H 37%", "motion": "stretches B–B"}, {"frequency_cm-1": 969, "symmetry": "Bu (⊥ b)", "relative_intensity": 0, "raman_active": false, "kinetic_energy": "H 85%, B 15%", "motion": "bends B₁₂H₁₂ groups"}, {"frequency_cm-1": 971, "symmetry": "Au (∥ b)", "relative_intensity": 0, "raman_active": false, "kinetic_energy": "H 85%", "motion": "bends B₁₂H₁₂ groups"}, {"frequency_cm-1": 972, "symmetry": "Ag", "relative_intensity": null, "raman_active": true, "kinetic_energy": "H 57%, B 43%", "motion": "bends B₁₂H₁₂ groups"}, {"frequency_cm-1": 972, "symmetry": "Bg", "relative_intensity": null, "raman_active": true, "kinetic_energy": "H 57%, B 43%", "motion": "bends B₁₂H₁₂ groups"}, {"frequency_cm-1": 984, "symmetry": "Ag", "relative_intensity": null, "raman_active": true, "kinetic_energy": "H 54%, B 46%"}, {"frequency_cm-1": 985, "symmetry": "Bg", "relative_intensity": null, "raman_active": true, "kinetic_energy": "H 53%, B 47%"}, {"frequency_cm-1": 990, "symmetry": "Ag", "relative_intensity": null, "raman_active": true, "kinetic_energy": "H 62%, B 38%", "motion": "bends B₁₂H₁₂ groups"}, {"frequency_cm-1": 992, "symmetry": "Bg", "relative_intensity": null, "raman_active": true, "kinetic_energy": "H 64%, B 36%", "motion": "bends B₁₂H₁₂ groups"}, {"frequency_cm-1": 1008, "symmetry": "Bg", "relative_intensity": null, "raman_active": true, "kinetic_energy": "H 64%, B 36%", "motion": "bends B₁₂H₁₂ groups"}, {"frequency_cm-1": 1008, "symmetry": "Ag", "relative_intensity": null, "raman_active": true, "kinetic_energy": "H 64%, B 36%", "motion": "bends B₁₂H₁₂ groups"}, {"frequency_cm-1": 1016, "symmetry": "Au (∥ b)", "relative_intensity": 0, "raman_active": false, "kinetic_energy": "H 87%", "motion": "bends B₁₂H₁₂ groups"}, {"frequency_cm-1": 1016, "symmetry": "Bu (⊥ b)", "relative_intensity": 0, "raman_active": false, "kinetic_energy": "H 87%", "motion": "bends B₁₂H₁₂ groups"}, {"frequency_cm-1": 1020, "symmetry": "Bg", "relative_intensity": null, "raman_active": true, "kinetic_energy": "H 75%, B 24%", "motion": "bends B₁₂H₁₂ groups"}, {"frequency_cm-1": 1020, "symmetry": "Ag", "relative_intensity": null, "raman_active": true, "kinetic_energy": "H 76%, B 24%", "motion": "bends B₁₂H₁₂ groups"}, {"frequency_cm-1": 1023, "symmetry": "Ag", "relative_intensity": null, "raman_active": true, "kinetic_energy": "H 78%, B 22%", "motion": "bends B₁₂H₁₂ groups"}, {"frequency_cm-1": 1024, "symmetry": "Bg", "relative_intensity": null, "raman_active": true, "kinetic_energy": "H 78%, B 22%", "motion": "bends B₁₂H₁₂ groups"}, {"frequency_cm-1": 1032, "symmetry": "Bu (⊥ b)", "relative_intensity": 0, "raman_active": false, "kinetic_energy": "H 88%", "motion": "bends B₁₂H₁₂ groups"}, {"frequency_cm-1": 1032, "symmetry": "Au (∥ b)", "relative_intensity": 0, "raman_active": false, "kinetic_energy": "H 88%", "motion": "bends B₁₂H₁₂ groups"}, {"frequency_cm-1": 1038, "symmetry": "Bg", "relative_intensity": null, "raman_active": true, "kinetic_energy": "H 82%, B 18%", "motion": "bends B₁₂H₁₂ groups"}, {"frequency_cm-1": 1038, "symmetry": "Ag", "relative_intensity": null, "raman_active": true, "kinetic_energy": "H 82%, B 18%", "motion": "bends B₁₂H₁₂ groups"}, {"frequency_cm-1": 1083, "symmetry": "Bu (⊥ b)", "relative_intensity": 8, "raman_active": false, "kinetic_energy": "H 57%, B 43%", "motion": "bends B₁₂H₁₂ groups"}, {"frequency_cm-1": 1085, "symmetry": "Au (∥ b)", "relative_intensity": 1, "raman_active": false, "kinetic_energy": "H 57%, B 43%", "motion": "bends B₁₂H₁₂ groups"}, {"frequency_cm-1": 1104, "symmetry": "Au (∥ b)", "relative_intensity": 6, "raman_active": false, "kinetic_energy": "H 62%, B 38%", "motion": "bends B₁₂H₁₂ groups"}, {"frequency_cm-1": 1106, "symmetry": "Bu (⊥ b)", "relative_intensity": 3, "raman_active": false, "kinetic_energy": "H 62%, B 38%", "motion": "bends B₁₂H₁₂ groups"}, {"frequency_cm-1": 1121, "symmetry": "Bu (⊥ b)", "relative_intensity": 3, "raman_active": false, "kinetic_energy": "H 62%, B 38%", "motion": "bends B₁₂H₁₂ groups"}, {"frequency_cm-1": 1121, "symmetry": "Au (∥ b)", "relative_intensity": 1, "raman_active": false, "kinetic_energy": "H 62%, B 38%", "motion": "bends B₁₂H₁₂ groups"}, {"frequency_cm-1": 2541, "symmetry": "Au (∥ b)", "relative_intensity": 0, "raman_active": false, "kinetic_energy": "H 91%", "motion": "stretches B–H"}, {"frequency_cm-1": 2541, "symmetry": "Bu (⊥ b)", "relative_intensity": 34, "raman_active": false, "kinetic_energy": "H 91%", "motion": "stretches B–H"}, {"frequency_cm-1": 2548, "symmetry": "Ag", "relative_intensity": null, "raman_active": true, "kinetic_energy": "H 91%", "motion": "stretches B–H"}, {"frequency_cm-1": 2548, "symmetry": "Bu (⊥ b)", "relative_intensity": 31, "raman_active": false, "kinetic_energy": "H 91%", "motion": "stretches B–H"}, {"frequency_cm-1": 2551, "symmetry": "Bg", "relative_intensity": null, "raman_active": true, "kinetic_energy": "H 91%", "motion": "stretches B–H"}, {"frequency_cm-1": 2551, "symmetry": "Ag", "relative_intensity": null, "raman_active": true, "kinetic_energy": "H 91%", "motion": "stretches B–H"}, {"frequency_cm-1": 2553, "symmetry": "Au (∥ b)", "relative_intensity": 56, "raman_active": false, "kinetic_energy": "H 91%", "motion": "stretches B–H"}, {"frequency_cm-1": 2558, "symmetry": "Bg", "relative_intensity": null, "raman_active": true, "kinetic_energy": "H 91%", "motion": "stretches B–H"}, {"frequency_cm-1": 2562, "symmetry": "Au (∥ b)", "relative_intensity": 38, "raman_active": false, "kinetic_energy": "H 91%", "motion": "stretches B–H"}, {"frequency_cm-1": 2562, "symmetry": "Ag", "relative_intensity": null, "raman_active": true, "kinetic_energy": "H 91%", "motion": "stretches B–H"}, {"frequency_cm-1": 2565, "symmetry": "Bu (⊥ b)", "relative_intensity": 65, "raman_active": false, "kinetic_energy": "H 91%", "motion": "stretches B–H"}, {"frequency_cm-1": 2567, "symmetry": "Bg", "relative_intensity": null, "raman_active": true, "kinetic_energy": "H 91%", "motion": "stretches B–H"}, {"frequency_cm-1": 2571, "symmetry": "Ag", "relative_intensity": null, "raman_active": true, "kinetic_energy": "H 91%", "motion": "stretches B–H"}, {"frequency_cm-1": 2572, "symmetry": "Bu (⊥ b)", "relative_intensity": 30, "raman_active": false, "kinetic_energy": "H 91%", "motion": "stretches B–H"}, {"frequency_cm-1": 2574, "symmetry": "Bg", "relative_intensity": null, "raman_active": true, "kinetic_energy": "H 91%", "motion": "stretches B–H"}, {"frequency_cm-1": 2575, "symmetry": "Ag", "relative_intensity": null, "raman_active": true, "kinetic_energy": "H 91%", "motion": "stretches B–H"}, {"frequency_cm-1": 2578, "symmetry": "Bu (⊥ b)", "relative_intensity": 100, "raman_active": false, "kinetic_energy": "H 91%", "motion": "stretches B–H"}, {"frequency_cm-1": 2578, "symmetry": "Au (∥ b)", "relative_intensity": 2, "raman_active": false, "kinetic_energy": "H 91%", "motion": "stretches B–H"}, {"frequency_cm-1": 2579, "symmetry": "Au (∥ b)", "relative_intensity": 22, "raman_active": false, "kinetic_energy": "H 91%", "motion": "stretches B–H"}, {"frequency_cm-1": 2580, "symmetry": "Bg", "relative_intensity": null, "raman_active": true, "kinetic_energy": "H 91%", "motion": "stretches B–H"}, {"frequency_cm-1": 2582, "symmetry": "Au (∥ b)", "relative_intensity": 24, "raman_active": false, "kinetic_energy": "H 91%", "motion": "stretches B–H"}, {"frequency_cm-1": 2591, "symmetry": "Bu (⊥ b)", "relative_intensity": 5, "raman_active": false, "kinetic_energy": "H 91%", "motion": "stretches B–H"}, {"frequency_cm-1": 2600, "symmetry": "Bg", "relative_intensity": null, "raman_active": true, "kinetic_energy": "H 91%", "motion": "stretches B–H"}, {"frequency_cm-1": 2602, "symmetry": "Ag", "relative_intensity": null, "raman_active": true, "kinetic_energy": "H 91%", "motion": "stretches B–H"}]}, "structure": {"cell": {"a": 7.05, "b": 10.478, "c": 9.389, "beta": 132.5}, "sites": [["Na", "4e", 0.1167, 0.1852, 0.4761], ["B", "4e", 0.2098, 0.0278, 0.7799], ["B", "4e", 0.2716, 0.0604, 0.9928], ["B", "4e", 0.2606, 0.6001, 0.4265], ["B", "4e", 0.4196, 0.1546, 0.933], ["B", "4e", 0.4005, 0.6051, 0.3249], ["B", "4e", 0.5012, 0.5515, 0.6712], ["H", "4e", 0.0008, 0.0478, 0.6244], ["H", "4e", 0.1071, 0.0993, 0.9871], ["H", "4e", 0.0906, 0.671, 0.3737], ["H", "4e", 0.3649, 0.2357, 0.3852], ["H", "4e", 0.3319, 0.6793, 0.2011], ["H", "4e", 0.4959, 0.5861, 0.79]], "relaxed_in": "r²SCAN", "starting_structure": "a measured one from the Crystallography Open Database"}, "ground_state": {"method": "r²SCAN", "program": "dft", "energy_above_hull_meV_per_atom": 0, "magnetic_order": "none"}, "notes_on_the_results": {"notes": ["The Born charges, as means over directions and each element's atoms, are 1.18 for Na, 0.06 for B and −0.25 for H. A line's dipole needn't follow from the mean Born charges, since their principal values run from 0.79 to 1.42 for Na and from −0.14 to 0.44 for B.", "The lowest vibration at Γ, at 35 cm⁻¹, is too near zero to tell whether the crystal would distort.", "The remaining notes are on the crystal's structure and ground state.", "Learned potentials relaxed some other structures of this formula and put them higher, and DFT didn't calculate them, so one may still be lower."]}, "run_times": {"this_property": ["r²SCAN DFPT Γ-point phonons, permittivity and Born charges with their ground state (52 atoms, 24 k-points): 15 min on 16 vCPUs (AMD EPYC)."]}}